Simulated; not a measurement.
{"formula": "NaYPaS4", "space_group": "Imma", "property": "effective masses", "method": {"name": "r²SCAN+rVV10 without spin–orbit coupling or phonons, as the bare bands' conductivity masses, averaged over each edge's carriers at 300 K", "program": "The DFT code and BoltzTraP2 26.3.1", "known_error": "We have no test on magnets or on bands as narrow as its holes', whose masses depend strongly on the functional, and whose real carriers often hop as small polarons."}, "notes": ["A carrier's mass is the harmonic mean over directions.", "The distance to the next band is the least at one k-point, among the states within 0.1 eV of the edge.", "A density-of-states mass is that of one band with both spins which would hold as many carriers.", "The moments are held in their order, which a real crystal may have lost at 300 K. Another order, even of nearly the same energy, can halve or double a heavy mass.", "Values are capped at 50 mₑ. A heavier mass is only rough, and the interpolation's noise can make it far too light.", "In reality an actinide's 5f bands are much changed by spin–orbit coupling and by correlation, which are left out, so the figures for any edge that is made of them are only a rough guide.", "The remaining notes are on the crystal's structure and ground state.", "Few compounds of Pa have been made, so a missing competing phase is likelier than usual.", "A partly filled 5f shell has several states in r²SCAN, and a calculation can end in one that is up to 0.1 eV per atom above the lowest, with another gap and another ranking of the magnetic orders.", "r²SCAN puts the filled 5f levels of protactinium too high and the empty ones too low, so the real gap may be much wider than r²SCAN's.", "The ground state's two gaps alone don't show whether spin–orbit coupling has inverted the bands.", "With spin–orbit coupling a gap in r²SCAN+rVV10 is usually too narrow, unless the bands are inverted, so it needn't be nearer the real one than the gap without.", "r²SCAN+rVV10 can choose the wrong magnetic order, or give one to a crystal that really has none."], "caution": "Some of these results are doubtful; see the notes after them.", "values": {"electron_mass_mₑ": 1.3, "electron_masses_by_direction_mₑ": {"along a": 0.86, "along b": 1.6, "along c": 1.9}, "electron_density_of_states_mass_mₑ": 1.0, "effective_density_of_conduction_states_at_300_K_per_cm3": 2.5e+19, "conduction_bottom_at": "Γ", "distance_to_the_next_conduction_band_of_its_spin_eV": 0.0, "distance_to_the_conduction_bottom_of_the_other_spin_eV": 0.18, "hole_mass_mₑ": 19, "hole_masses_by_direction_mₑ": {"along b": 7.3, "along a": "over 50", "along c": "over 50"}, "hole_density_of_states_mass_mₑ": 7.8, "effective_density_of_valence_states_at_300_K_per_cm3": 5.5e+20, "valence_top_at": "Γ", "distance_to_the_next_valence_band_of_its_spin_eV": 0.0, "distance_to_the_valence_top_of_the_other_spin_eV": 2.29}, "structure": {"cell": {"a": 8.022, "b": 8.303, "c": 11.428}, "sites": [["Na", "4e", 0, 0.25, 0.6347], ["Y", "4c", 0.25, 0.25, 0.25], ["Pa", "4a", 0, 0, 0], ["S", "8h", 0, 0.0262, 0.2375], ["S", "8i", 0.2263, 0.25, 0.0093]], "relaxed_in": "r²SCAN+rVV10", "starting_structure": "a calculated one from the Alexandria database"}, "ground_state": {"method": "r²SCAN+rVV10", "program": "dft", "energy_above_hull_meV_per_atom": 80, "magnetic_order": "ferromagnetic", "kind_of_order_is_decided_in_this_method": false}, "notes_on_the_results": {"notes": ["Holes, whose edge lies at Γ: 7.32 mₑ along b, 70 along a and 240 along c, with a harmonic mean of 19.3. Their density-of-states mass, that of one band with both spins which would hold as many carriers as all their valleys do, is 7.81 mₑ. At the edge's own wavevector, the next band of its spin lies 0.16 eV lower. Among the states within 0.1 eV of the edge, that vertical distance falls to zero. The other spin's edge lies about 2.29 eV lower.", "The gap of these bands, 0.43 eV, is well under HSE06's, 1.75, so their edges may be other states than the real ones, or have other shapes.", "The remaining notes are on the crystal's structure and ground state.", "The ground state's moments on protactinium are the spins alone, without the orbital moments that spin–orbit coupling brings. The real moments on protactinium, and their order, may be quite different, or they may vanish.", "The magnetic order is undecided, since the lowest states are too close to rank with confidence.", "The gap depends on the order: in r²SCAN+rVV10 and on the same k-points, another state, with opposed spins and no net moment, has a gap that is 0.17 eV wider."]}, "run_times": {"this_property": ["r²SCAN+rVV10 single point with band energies, 5 runs (14 atoms, 128 k-points, spin-polarised): from 23 s (bands at 27 k-points) to 48 s (bands at 320 k-points) on 16 vCPUs, summing to 2.9 min.", "BoltzTraP2, band interpolation and Boltzmann transport (14 atoms, 8 bands, 261 irreducible k-points): 6 s on 4 vCPUs (Intel Xeon).", "Together these used 46 vCPU-minutes."]}}